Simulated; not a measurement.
{"film": "amorphous Al₂SiO₅", "guest": "Zr", "method": "Plane-wave PAW DFT in our DFT code, at Γ, in fixed periodic cells with one added atom of the guest. Many starts were proposed by a learned potential, and r²SCAN found every structure here, with a cutoff of 330 eV, coarse grids and a held total spin. Energies are single points at those structures, with a free spin and the program's search for lower electronic states, in r²SCAN, r²SCAN+rVV10 and PBEsol at 570 eV, and in HSE06 and DD-PBE0 at 510 eV. (The cutoffs are smooth, and the program's warnings quote their upper ends, 10% higher.) Another method may prefer another site, spin or path than r²SCAN's. DD-PBE0 is PBE0 with 1/ε∞ of exact exchange, here 0.39. A full shell with a wide gap was tested for a magnetic state only in r²SCAN. There is no spin–orbit coupling, and no thermal or zero-point term. A cell's highest filled and lowest empty Kohn–Sham levels are given where they lie at the guest, shifted for its images, which can put them outside the gap.", "cells": "The film is modelled by 6 periodic cells, with no surface, which were chosen from 8 for a low energy, a wide gap and few dangling bonds. First the learned potential PET-MAD-S 1.6 quenched them from the melt at a median rate of about 70 K/ps, with springs to keep hot anions from pairing. r²SCAN, in an earlier build of our DFT code, then aged each by keeping whichever of over 100 local disturbances lowered it, and r²SCAN+rVV10 relaxed it to zero stress. This record uses 2 of them.", "check_against_measurements": "We found no measured energy of solution or charge level to check these against. Ten ions' bonds in silica, two silicate glasses and As₂Se₃ were a mean of 3.7% from those in X-ray absorption, and mostly too long, which missed our mark of 3%. The measured ions have compensating charges nearby, which these lack, and six are in a glass of another composition.", "known_errors": "Cells scatter by a median 0.14 eV, and in 10 trials another seed's first search moved the stablest energy by a mean of 0.15 eV (each about 6% of a typical one), and at worst by 0.65 eV. In cells four times as large, 9 energies at charge +1 moved by a mean of 0.02 eV (about 1%), 16 at +2 by 0.10 eV (2%), and 10 at higher charges by 0.25 eV (5%), and at worst by 0.53 eV. About a tenth of charged sites have a potential that is centred away from the guest, and can be further off. VASP's r²SCAN, at the same structures, differed from 21 energies of solution by a mean of 0.04 eV (1.5%). A search twice as hard found a site over 0.1 eV lower for 16 of 81 charges, and ended that much higher for 3. Real films have rarer and deeper sites, and other defects, than a few small cells do, and their density may differ.", "film_alone": {"atoms_in_a_cell": {"Al": 28, "O": 70, "Si": 14}, "density_g_per_cm3": 2.85, "r²SCAN_permittivity_at_Γ_as_a_median_of_three_cells": {"static": 6.53, "optical": 2.55}, "gap_at_Γ_eV": {"r²SCAN": 4.64, "r²SCAN+rVV10": 4.55, "PBEsol": 3.92, "HSE06": 5.75, "DD-PBE0": 7.94}}, "definitions": "An energy of solution is that of moving one atom from its own crystal (hcp Zr, relaxed in each semilocal method on a dense mesh), or from the vacuum, to the lowest site found in a cell. Any electrons go to or from the middle of that method's gap. A real contact sets another Fermi level, and each eV higher adds the charge × 1 eV, so a negative energy needn't mean that the metal dissolves. A charge is the whole cell's, and needn't be the guest's oxidation state. Its images are corrected by Kumagai and Oba's scheme. Charges from 0 to +3 were tried. A learned potential relaxed over 100 starts in a cell, in its voids and its bonds, and at each charge r²SCAN relaxed the lowest few and some others. In cell 1 r²SCAN also started from low sites found there for W, In and Mo. In cell 2 r²SCAN also started from low sites found there for Ir, Mg and Hf. The guest replaces no atom, so a slow reaction with the film could end lower. A charge has values only if r²SCAN leaves no loose electron, hole or spin in the film in at least half of the cells, though the film's own bonds may take up or give a pair of electrons. A level under 0 or over the gap lies in a band. Two of the film's atoms count as bonded up to 0.33 Å over their covalent radii's sum, unless both are Si, Ge, B or P and they share two or more N, O or C neighbours. A bond is listed as broken or made only if their distance also changes by over 0.5 Å, and a metal's contacts with metals, Si or Ge aren't listed.", "stablest_charge_at_mid-gap": {"r²SCAN": "+3", "r²SCAN+rVV10": "+3", "PBEsol": "+3", "HSE06": "+3", "DD-PBE0": "+3"}, "its_mean_energy_of_solution_eV": {"from_its_crystal": {"r²SCAN": -1.23, "r²SCAN+rVV10": -1.52, "PBEsol": -1.02}, "from_the_free_atom": {"r²SCAN": -6.9, "r²SCAN+rVV10": -7.48, "PBEsol": -7.81, "HSE06": -7.62, "DD-PBE0": -8.41}}, "references'_moments_μB": {"the_free_atom": 4.0}, "mean_charge_levels_over_the_valence_edge_eV": {"r²SCAN": {"+3/+1": 2.85, "+1/0": 2.98}, "r²SCAN+rVV10": {"+3/+1": 2.82, "+1/0": 2.96}, "PBEsol": {"+3/0": 2.4}, "HSE06": {"+3/+2": 3.75, "+2/+1": 3.77, "+1/0": 3.88}, "DD-PBE0": {"+3/+2": 5.15, "+2/+1": 5.32, "+1/0": 5.37}}, "methods_agree_on": {"the_stablest_charge": true, "the_sign_from_its_crystal": true, "the_sign_from_the_free_atom": true}, "by_charge": {"0": {"mean_from_its_crystal_eV": {"r²SCAN": 0.48, "r²SCAN+rVV10": 0.25, "PBEsol": 0.29}, "mean_from_the_free_atom_eV": {"r²SCAN": -5.18, "r²SCAN+rVV10": -5.7, "PBEsol": -6.5, "HSE06": -4.84, "DD-PBE0": -4.48}, "r²SCAN_lowest_sites": {"cell 1": {"from_its_crystal_eV": 0.63, "film's_bonds_changed": {"broken": {"Al–O": 4, "Si–O": 4}, "made": {"Al–O": 4, "Si–O": 1, "Si–Si": 2}}, "neighbours_Å": "O 1.99, O 2.03, O 2.08, O 2.08, O 2.17", "guest's_Bader_charge_e": 2.68, "cell's_moment_μB": 0, "lowest_empty_level": {"over_the_film's_valence_edge_eV": 3.95, "share_on_the_guest": 0.65}, "atoms_within_3.6_Å_of_the_guest_xyz": "O -0.85 1.05 1.46; O -1.28 -0.72 -1.40; O 0.46 1.60 -1.25; O 1.99 -0.33 0.53; O 0.42 -2.12 -0.15; Al -1.04 -2.53 -1.46; Al 2.44 -2.02 -0.14; Si -0.36 3.07 -0.75; O -1.33 -2.28 1.88; Al 0.47 -2.95 1.51; Si -1.77 2.64 1.10; O 0.94 -1.82 2.80; Si 3.53 0.34 0.53"}, "cell 2": {"from_its_crystal_eV": 0.34, "film's_bonds_changed": {"broken": {"Al–O": 2, "Si–O": 3}, "made": {"Al–O": 1, "Si–O": 1, "Si–Si": 1}}, "neighbours_Å": "O 2.19, O 2.26, O 2.31, O 2.36, O 2.42, O 2.62, O 2.72", "guest's_Bader_charge_e": 1.71, "cell's_moment_μB": 0, "highest_filled_level": {"over_the_film's_valence_edge_eV": 2.6, "share_on_the_guest": 0.39}, "lowest_empty_level": {"over_the_film's_valence_edge_eV": 3.93, "share_on_the_guest": 0.65}, "atoms_within_3.6_Å_of_the_guest_xyz": "O 0.50 0.98 1.89; O -2.00 -1.06 0.09; O 0.20 -2.30 0.06; O 0.49 2.21 -0.64; O 2.03 -0.76 1.07; O 1.70 -0.29 -1.98; O -0.71 0.16 -2.62; Si 2.01 0.38 2.24; Si 0.48 -0.99 -2.86; Al -1.01 1.95 2.22; Si 0.00 -2.87 -1.50; Al -1.21 2.97 -0.55; Al -3.22 0.23 0.50"}}}, "+1": {"mean_from_its_crystal_eV": {"r²SCAN": -0.17, "r²SCAN+rVV10": -0.43, "PBEsol": -0.12}, "mean_from_the_free_atom_eV": {"r²SCAN": -5.84, "r²SCAN+rVV10": -6.39, "PBEsol": -6.91, "HSE06": -5.85, "DD-PBE0": -5.88}, "r²SCAN_lowest_sites": {"cell 1": {"from_its_crystal_eV": 0.16, "charge_correction_in_that_eV": 0.43, "film's_bonds_changed": {"broken": {"Al–O": 3, "Si–O": 1}, "made": {"Al–O": 2}}, "neighbours_Å": "O 2.17, O 2.32, O 2.36, O 2.38, O 2.42, O 2.43, O 2.46, Si 2.80", "guest's_Bader_charge_e": 2.06, "cell's_moment_μB": 1.0, "guest's_Hirshfeld_moment_μB": 0.74, "highest_filled_level": {"over_the_film's_valence_edge_eV": 2.6, "share_on_the_guest": 0.68}, "atoms_within_3.6_Å_of_the_guest_xyz": "O -1.12 1.74 0.66; O -1.22 0.37 -1.93; O -0.38 -1.97 -1.24; O 1.38 1.94 0.04; O 2.07 -1.25 -0.12; O 1.28 0.20 -2.05; O 1.26 0.52 2.05; Si -2.50 -0.95 0.83; Al -0.06 -0.91 -2.69; Al -0.03 2.97 -0.16; Si 2.32 1.56 1.33; Al 3.06 -0.12 -1.02; Al 0.14 0.62 3.39; Si -1.31 -3.17 -0.66; O -2.31 -2.60 0.48"}, "cell 2": {"from_its_crystal_eV": -0.51, "charge_correction_in_that_eV": 0.5, "film's_bonds_changed": {"broken": {"Al–O": 2, "Si–O": 3}, "made": {"Al–O": 1, "Si–O": 1, "Si–Si": 1}}, "neighbours_Å": "O 2.21, O 2.24, O 2.25, O 2.31, O 2.41, O 2.44, O 2.73", "guest's_Bader_charge_e": 2.23, "cell's_moment_μB": 1.0, "guest's_Hirshfeld_moment_μB": 0.69, "highest_filled_level": {"over_the_film's_valence_edge_eV": 1.69, "share_on_the_guest": 0.62}, "lowest_empty_level": {"over_the_film's_valence_edge_eV": 3.04, "share_on_the_guest": 0.66}, "atoms_within_3.6_Å_of_the_guest_xyz": "O 0.30 1.10 1.90; O 0.04 -2.23 0.12; O 1.84 -0.65 1.12; O -2.14 -0.86 0.18; O 0.36 2.31 -0.60; O 1.52 -0.21 -1.90; O -0.87 0.22 -2.58; Si 1.83 0.50 2.29; Si 0.31 -0.92 -2.82; Si -0.16 -2.80 -1.45; Al -1.10 2.16 2.40; Al -1.25 3.20 -0.59; Al -3.51 0.26 0.55"}}}, "+2": {"mean_from_its_crystal_eV": {"r²SCAN": -0.58, "r²SCAN+rVV10": -0.84, "PBEsol": -0.58}, "mean_from_the_free_atom_eV": {"r²SCAN": -6.25, "r²SCAN+rVV10": -6.79, "PBEsol": -7.37, "HSE06": -6.75, "DD-PBE0": -7.23}, "r²SCAN_lowest_sites": {"cell 1": {"from_its_crystal_eV": -0.8, "charge_correction_in_that_eV": 0.69, "film's_bonds_changed": {"broken": {"Al–O": 13}, "made": {"Al–O": 6}}, "neighbours_Å": "O 2.12, O 2.17, O 2.21, O 2.25, O 2.42, O 2.63, Al 2.63", "guest's_Bader_charge_e": 1.72, "cell's_moment_μB": 0, "highest_filled_level": {"over_the_film's_valence_edge_eV": 1.59, "share_on_the_guest": 0.38}, "lowest_empty_level": {"over_the_film's_valence_edge_eV": 3.54, "share_on_the_guest": 0.64}, "atoms_within_3.6_Å_of_the_guest_xyz": "O 1.50 -0.20 -1.49; O 0.27 -1.50 1.54; O -0.38 -2.04 -0.75; O -0.38 1.25 -1.83; O -0.16 2.31 0.71; O -2.14 0.66 1.38; Al -2.57 -0.59 -0.06; Al -0.04 -3.10 0.67; Al 0.39 -0.82 3.12; Al 0.77 0.36 -3.14; Si 2.89 -1.02 -1.26; Al -1.97 1.99 -1.95; Al -1.97 2.55 1.19; O 0.89 0.83 3.23; Al -1.11 -2.27 -2.38; O 3.28 -1.22 0.28; Si 1.13 3.32 0.65; O -0.52 -0.91 -3.41; Al 0.48 2.85 -2.11"}, "cell 2": {"from_its_crystal_eV": -0.36, "charge_correction_in_that_eV": 1.12, "film's_bonds_changed": {"broken": {"Al–O": 3, "Si–O": 1}, "made": {"Al–O": 1}}, "neighbours_Å": "O 1.93, O 2.11, O 2.12, O 2.12, O 2.22, O 2.25", "guest's_Bader_charge_e": 2.67, "cell's_moment_μB": 0, "lowest_empty_level": {"over_the_film's_valence_edge_eV": 3.48, "share_on_the_guest": 0.6}, "atoms_within_3.6_Å_of_the_guest_xyz": "O -0.74 -1.52 0.94; O -1.38 0.10 -1.59; O -1.76 0.73 0.91; O 1.13 -1.14 -1.39; O 0.34 2.12 0.53; O 2.03 -0.42 0.88; Al -1.38 2.42 0.89; Si 2.58 -1.30 -0.48; Al -2.41 -0.79 1.62; Al -2.56 1.40 -1.57; Al 1.03 -1.12 -3.22"}}}, "+3": {"mean_from_its_crystal_eV": {"r²SCAN": -1.23, "r²SCAN+rVV10": -1.52, "PBEsol": -1.02}, "mean_from_the_free_atom_eV": {"r²SCAN": -6.9, "r²SCAN+rVV10": -7.48, "PBEsol": -7.81, "HSE06": -7.62, "DD-PBE0": -8.41}, "r²SCAN_lowest_sites": {"cell 1": {"from_its_crystal_eV": -1.81, "charge_correction_in_that_eV": 1.55, "film's_bonds_changed": {"broken": {"Al–O": 9, "Si–O": 1}, "made": {"Al–O": 7, "Si–O": 1}}, "neighbours_Å": "O 2.03, O 2.20, O 2.31, O 2.38, O 2.46, O 2.52, O 2.54", "guest's_Bader_charge_e": 2.2, "cell's_moment_μB": 1.0, "guest's_Hirshfeld_moment_μB": 0.79, "highest_filled_level": {"over_the_film's_valence_edge_eV": 1.93, "share_on_the_guest": 0.72}, "atoms_within_3.6_Å_of_the_guest_xyz": "O 1.03 -0.64 1.63; O -0.40 1.94 -0.95; O 1.17 -1.10 -1.65; O -1.25 1.41 1.46; O -0.26 -2.45 0.03; O -1.52 0.00 -2.01; O 1.28 1.94 1.02; Al -0.55 2.84 0.61; Si -0.92 1.46 -2.43; Al 2.18 0.81 2.11; Al 0.88 -2.58 1.64; Al 0.70 -2.78 -1.44; O 0.43 1.06 -3.24; Al 1.11 -0.53 -3.30"}, "cell 2": {"from_its_crystal_eV": -0.65, "charge_correction_in_that_eV": 2.25, "film's_bonds_changed": {"broken": {"Al–O": 2, "Si–O": 1}, "made": {"Si–O": 1}}, "neighbours_Å": "O 2.15, O 2.20, O 2.24, O 2.28, O 2.32, O 2.44, O 2.56", "guest's_Bader_charge_e": 2.22, "cell's_moment_μB": 1.0, "guest's_Hirshfeld_moment_μB": 0.72, "highest_filled_level": {"over_the_film's_valence_edge_eV": 0.82, "share_on_the_guest": 0.65}, "lowest_empty_level": {"over_the_film's_valence_edge_eV": 2.84, "share_on_the_guest": 0.66}, "atoms_within_3.6_Å_of_the_guest_xyz": "O -0.01 2.13 -0.31; O 1.28 -1.78 -0.04; O -0.57 -1.05 -1.89; O -0.97 1.21 1.67; O -1.78 -1.46 0.27; O 1.48 0.28 -1.91; O -0.06 -0.95 2.38; Si -2.12 -1.45 -1.36; Si -0.52 2.71 1.17; Al 2.79 -0.96 0.50; Si 0.71 -0.77 -2.90; Si -1.16 0.13 2.89; O 3.33 0.57 -0.15; Si 0.76 -3.33 -0.17; O 2.63 -0.64 2.22; O -2.99 -0.29 -1.92; Al -0.38 3.11 -1.75"}}}}, "doubts": ["The cells are too small for a higher charge, which may be stabler."], "run_times": ["the guest's starting places, by geometry alone, 2 runs: 8 to 11 s each on 4 vCPUs (AMD EPYC 9755).", "relaxations with a learned potential, and not DFT, 16 runs (113 atoms): 9 to 26 s each on one shared H100.", "relaxations at each charge, in r²SCAN at the searches' cutoff, in our DFT code, 2 runs (113 atoms): 142 to 153 s each on one H100.", "relaxations at each charge, in r²SCAN at the searches' cutoff, in our DFT code, 10 runs (113 atoms): 222 to 954 s each on 4 vCPUs (AMD EPYC 9755).", "single points in r²SCAN, then r²SCAN+rVV10, then PBEsol, with the search for lower states, in our DFT code, 10 runs (112 to 113 atoms): 40 to 226 s each on 8 vCPUs (AMD EPYC, AMD EPYC 9755).", "single points in HSE06, then DD-PBE0, with the search for lower states, in our DFT code, 2 runs (112 atoms): 13 to 15 s each on one H200.", "relaxations of the film with the guest taken out, in r²SCAN at the searches' cutoff, in our DFT code, 3 runs (112 atoms): 199 to 492 s each on 4 vCPUs (AMD EPYC 9755).", "single points in r²SCAN, with the search for lower states, in our DFT code, 3 runs (112 atoms): 107 to 165 s each on 8 vCPUs (AMD EPYC 9755, AMD EPYC 9845).", "single points in HSE06, then DD-PBE0, with the search for lower states, in our DFT code, 8 runs (113 atoms): 24 to 45 s each on one H100.", "the free atom in r²SCAN, in our DFT code (1 atoms): 1,480 s on 8 vCPUs (AMD EPYC 9755).", "the free atom in r²SCAN+rVV10, in our DFT code (1 atoms): 1,393 s on 8 vCPUs (AMD EPYC 9755).", "the free atom in PBEsol, in our DFT code (1 atoms): 1,204 s on 8 vCPUs (AMD EPYC 9755).", "the free atom in HSE06, in our DFT code (1 atoms): 2,988 s on 8 vCPUs (AMD EPYC 9755).", "the free atom in DD-PBE0, in our DFT code (1 atoms): 1,802 s on 8 vCPUs (AMD EPYC 9755).", "the guest's own crystal, relaxed in r²SCAN, in our DFT code (2 atoms): 22 s on 8 vCPUs (AMD EPYC 9755).", "the guest's own crystal, relaxed in r²SCAN+rVV10, in our DFT code (2 atoms): 23 s on 8 vCPUs (AMD EPYC 9755).", "the guest's own crystal, relaxed in PBEsol, in our DFT code (2 atoms): 19 s on 8 vCPUs (AMD EPYC 9755)."]}